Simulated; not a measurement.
{"formula": "PrP5O14", "space_group": "P2_1/c", "property": "relaxed structure and formation energy", "method": {"name": "r²SCAN", "program": "our DFT code", "known_error": "On compounds of trivalent lanthanides with 4f in the core in our tests, it missed measured volumes by 1.5% and five formation enthalpies by 0.1 eV per atom on average. Its competing phases and elements may have used any of our builds. Put on one zero, their energies agreed within 0.13 meV per atom in nine of ten, but about one magnetic run in fifty ended in another state."}, "notes": ["A learned potential took the relaxation's first steps, and DFT finished it. No distortion of lower symmetry was looked for, except any that an order of spins or orbitals brings, so the crystal may be unstable against one.", "The hull is built from a list of measured and predicted phases of these elements, in the same method. Most of those were relaxed by a learned potential and then loosely by DFT, which in a few left the potential's cell as it was.", "A label such as P1 counts that element's sites, in the structure's order.", "The formation energy is relative to double hcp Pr, black P (measured enthalpies usually start from red P or else from white P, which lies higher) and O₂ molecules.", "Pr is calculated as trivalent, with its 4f electrons held in the core, so their moment and levels are left out. Its PAW file is pslibrary's, regenerated with an added f projector that was set by agreement with VASP.", "Holding 4f in the core leaves false steps in formation energy from one lanthanide to the next. In our tests against measurement, and relative to La₂O₃, the sesquioxides in plain r²SCAN are bound too weakly by 0.4 eV for each Pr, 0.25 for Nd and 0.1 for Sm, and too strongly by up to 0.1 for Tb to Er and 0.2 for Tm. Gd's and Lu's, with 4f in the valence, are 0.15 and 0.2 too weak on that scale. The steps are smaller in alloys. The energy above the hull mostly cancels these steps. A frozen 4f shell overstates the lanthanides' contraction. In our r²SCAN tests against measured cells, insulators' volumes were typically 2% too large with Pr or Nd and 1 to 2% too small with Dy to Tm, against 0.5% too large with Y, La or Lu. Pr's filled 4f level can really lie above the anions' bands, and narrow the gap greatly. Pr₂O₃'s measured optical gap is 3.9 eV (quoted by Boust et al., arXiv:2110.00400), while in our test HSE06 gave 5.3 with Pr's 4f shell frozen.", "The gap in r²SCAN is usually too narrow, unless a real 4f level lies inside it."], "structure": {"cell": {"a": 8.811, "b": 9.082, "c": 13.104, "beta": 90.66}, "sites": [["Pr", "4e", 0.2232, 0.1905, 0.0016], ["P", "4e", 0.0101, 0.5077, 0.7058], ["P", "4e", 0.1865, 0.747, 0.4998], ["P", "4e", 0.2527, 0.5479, 0.1643], ["P", "4e", 0.276, 0.552, 0.8372], ["P", "4e", 0.4921, 0.0026, 0.8241], ["O", "4e", 0.0338, 0.6854, 0.9925], ["O", "4e", 0.083, 0.1189, 0.8482], ["O", "4e", 0.087, 0.114, 0.1528], ["O", "4e", 0.088, 0.5673, 0.205], ["O", "4e", 0.1325, 0.5995, 0.7731], ["O", "4e", 0.2104, 0.5863, 0.4983], ["O", "4e", 0.2685, 0.0944, 0.3836], ["O", "4e", 0.2815, 0.0891, 0.6088], ["O", "4e", 0.2749, 0.6924, 0.1008], ["O", "4e", 0.2962, 0.6832, 0.9136], ["O", "4e", 0.3605, 0.5794, 0.2572], ["O", "4e", 0.4141, 0.5815, 0.7664], ["O", "4e", 0.4171, 0.115, 0.1275], ["O", "4e", 0.4236, 0.1223, 0.8842]], "relaxed_in": "r²SCAN", "before_relaxation": {"source": "a calculated one from the Materials Project", "space_group": "P2_1/c", "cell": {"a": 8.806, "b": 9.054, "c": 13.093, "beta": 90.35}, "sites": [["Pr", "4e", 0.2229, 0.1912, 0.0009], ["P", "4e", 0.0052, 0.5038, 0.7058], ["P", "4e", 0.1868, 0.746, 0.5], ["P", "4e", 0.2587, 0.5496, 0.1641], ["P", "4e", 0.2709, 0.552, 0.8368], ["P", "4e", 0.4957, 0.0015, 0.8248], ["O", "4e", 0.0343, 0.6861, 0.9963], ["O", "4e", 0.0855, 0.1164, 0.8479], ["O", "4e", 0.0865, 0.1152, 0.1526], ["O", "4e", 0.0978, 0.5758, 0.2096], ["O", "4e", 0.1221, 0.5934, 0.7776], ["O", "4e", 0.2102, 0.5852, 0.4994], ["O", "4e", 0.2714, 0.0927, 0.3859], ["O", "4e", 0.28, 0.0904, 0.6105], ["O", "4e", 0.2806, 0.6909, 0.0974], ["O", "4e", 0.2913, 0.6866, 0.91], ["O", "4e", 0.3727, 0.5813, 0.2525], ["O", "4e", 0.4024, 0.5821, 0.7609], ["O", "4e", 0.4175, 0.1161, 0.124], ["O", "4e", 0.4214, 0.1206, 0.8823]]}}, "values": {"formation_energy_eV_per_atom": -2.531, "energy_above_hull_meV_per_atom": 0, "band_gap_eV": 6.33, "gap_is_direct": true, "least_direct_gap_eV": 6.33, "density_g_per_cm3": 3.29, "volume_Å3_per_atom": 13.11, "magnetic_order_without_4f_moments": "none", "dimensions_of_bonding": 3, "is_polar": false, "nearest_neighbours_Å": {"P–O": 1.46, "Pr–O": 2.43}, "neighbours": {"Pr": "8 O at 2.43 to 2.53 Å [PrO₈ square antiprism]", "P1, P2, P3, P4 and P5": "4 O at 1.46 to 1.63 Å", "O1, O2, O3, O6, O7, O8, O13 and O14": "1 P at 1.46 to 1.48 Å and 1 Pr at 2.43 to 2.53 Å", "O4, O5, O9, O10, O11 and O12": "2 P at 1.56 to 1.63 Å (131 to 140° apart)"}, "lowest_mixture_of_other_formulas": [{"formula": "PrP3O9", "space_group": "C222_1", "share_of_atoms": 0.65, "formation_energy_eV_per_atom": -2.706, "structure_is_from": "the Materials Project"}, {"formula": "P2O5", "space_group": "Pnma", "share_of_atoms": 0.35, "formation_energy_eV_per_atom": -2.118, "structure_is_from": "the Materials Project"}], "energy_above_that_mixture_meV_per_atom": -30}, "measured": ["Measured: density 3.3 g/cm³ (monoclinic I).", "Measured: density 3.35 g/cm³ (monoclinic I, from lattice constants)."], "notes_on_the_results": {"notes": ["Through its 8 O, Pr shares corners with 8 P. Through their 4 O, P1, P2 and P5 each share corners with 2 Pr and 2 P (P–O–P 131 to 140°). Through their 4 O, P3 and P4 each share corners with 1 Pr and 3 P (P–O–P 131 to 140°).", "Another structure of this formula, one built by analogy with a form of CeP₅O₁₄, in space group P1, lies 8 meV per atom above the crystal.", "The relaxed crystal is itself among the listed phases, one from the Materials Project, and the Materials Project or the COD lists a sample in its space group.", "No moments survive from a start with parallel spins.", "The band gap is direct, at Γ."]}, "run_times": {"relaxation_and_ground_state": ["The learned potential PET-OMat, first guess at the structure, which DFT may not use (80 atoms): 26 s on 4 vCPUs (AMD EPYC).", "Our DFT code, r²SCAN single point, 2 runs (80 atoms): 24 s (12 k-points, spin-polarised) and 25 s (36 k-points) on 16 vCPUs (AMD EPYC).", "Our DFT code, r²SCAN relaxation (80 atoms, 12 k-points, 11 steps): 54 s on 16 vCPUs (AMD EPYC).", "Our DFT code, r²SCAN single point with band energies, 2 runs (80 atoms, 12 k-points): 17 s (bands at 5 k-points) and 47 s (bands at 49 k-points) on 16 vCPUs (AMD EPYC).", "Together these used 46 vCPU-minutes."]}}